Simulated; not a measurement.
{"property": "capture of carriers at a defect's level", "host": "monoclinic ZrO₂", "formula": "ZrO2", "space_group": "P2_1/c", "defect": "As on a site of O", "symbol": "As_O", "level": "(+5/+4)", "lies_on": "site 1 of O's 2 kinds (4 Zr at a mean 2.21 Å in the crystal)", "method": "Every value is calculated by DFT, and not measured, in our plane-wave PAW DFT code. Each is under its method's name: the screened hybrid HSE06; DD-r²SCAN, which is r²SCAN with a share of 1/ε∞ = 0.206 of unscreened exact exchange; the middle-range hybrid HISS; or plain r²SCAN, whose gap is too narrow. The cell has 144 sites, on r²SCAN's lattice, with one mean-value k-point and smooth cutoffs centred on 510 eV (HSE06 and HISS) and 540 eV (DD-r²SCAN and r²SCAN). Each charge's start came from a search of many sites, shapes and spins in r²SCAN and HSE06. HSE06 relaxed those starts. To find two states that a downhill path joins, one charge's structure is then given the other charge and relaxed. Each method relaxed both states at those spins, and followed each along the line through the minima, with closed shells kept unpolarised. Lower electronic states were searched for at both minima's structures, and not at the other points. The points take a looser SCF tolerance than the default, which moved a test's energy by under 0.2 meV. Where the carrier leaves its orbital on the defect, the difference of the two curves is extended as a straight line. Levels have Kumagai and Oba's correction (Phys. Rev. B 89, 195205), and count from that method's own band edges. The ions beyond the cell are added, as a second vibration that a point charge displaces, to the relaxation energies, Huang–Rhys factors, light, barriers and cross-sections. Cross-sections follow Alkauskas, Yan and Van de Walle (Phys. Rev. B 90, 075202), on each method's anharmonic curves. All take HSE06's electron–phonon coupling with the bands within 26 meV of the edge, uncorrected for the cell's charge, and a point charge's Sommerfeld factor at HSE06's harmonic mean mass. That analysis is by our own code. There is no spin–orbit coupling, dispersion term, vibrational entropy or narrowing of the gap by vibrations.", "lab_check": {"result": "This kind missed most of the marks that were set before it was compared with measurements. Only its levels passed. The figures are HSE06's, mostly for Si, Ge and GaN, and no gate oxide or silicon nitride was checked.", "levels": "Passed in HSE06 and DD-r²SCAN, and missed in the other two. 55 of 57 were found, and missed by 0.13 eV on average (10% of the gap), and by up to 0.67. DD-r²SCAN's missed by 0.13, HISS's by 0.18 and r²SCAN's by 0.28. Differences within a host missed by 0.14 eV, which is 90% of their mean size, though those over 0.2 eV had the right sign in 93% of pairs. The only three in oxides (Ga₂O₃ and ZnO) were all about 0.4 eV too shallow (34 to 71% of their depth). HSE06's gaps of GaN and AlN are 8% too narrow, and the other hybrids' 5 to 16% too wide. Oxides' gaps may be further off.", "relaxation_energies": "Missed. 20 were too large by 0.17 eV on average (53% of the measured mean), as an offset and not a factor, and the other hybrids' were larger still. In GaN about 0.07 eV of that comes from how the measured ones are defined. Changes within a host were good to 28%, and those over 0.1 eV had the right sign in 96% of pairs. Ten phonon energies were 37% too low, largely as they leave out the ions beyond the cell.", "light": "Missed. All 16 energies were too low, by 0.45 eV on average (17%; DD-r²SCAN's missed by 12% and HISS's by 11%) and by up to 1.3 in ZnO, though changes over 0.2 eV within a host all had the right sign. Ten widths in GaN were within 11% on average, but their order was unreliable.", "cross_sections": "Missed badly. 30 of 44 got a value. The 16 that release under three times their relaxation energy were off by a median factor of 10, and by up to 10⁵. The other 14 were off by a median factor of about 6,000, and by up to 10¹⁰ or more, nearly all too low, as were all 7 at attractive centres.", "barriers": "Missed. The cross-sections' own had a value for only 11, which missed by 0.02 eV on average, or as much as their size. Of the 16 classical barriers on the curves, 8 were under 0.1 eV, and the rest were 0.12 to 2.3 eV. So a high barrier or a small cross-section here doesn't show that the real capture is slow."}, "known_error": "A random sample, of 69 levels of 25 defects, was repeated in HSE06 in a cell about twice as large, at one k-point. In gaps over 2 eV the levels moved by 0.3% of the gap on average, the relaxation energies by 1.5% of their mean and the barriers by 5% of theirs. In narrower gaps those were 1.3%, 7% and 27%, the last mostly in a few cases. Cross-sections typically moved under twofold, but at worst by over 10⁵ (in Ge). By the later, fuller set of those repeats, about one in nine distances between the minima, and one in seven Huang–Rhys factors, moved by 10% or more. Searching 26 crossings in all coordinates changed their barriers by about 20% of their mean, and lowered 5 by over 0.1 eV. In a small cell, VASP's HSE06 repeated 172 sums of the two relaxation energies to 0.3% of their mean in the wider gaps, and to 0.5% in the narrower. In one more it ended in another electronic state, and was 55% higher. A barrier that rests on an extended curve is rough. Searching 47 defects again, with three times the random moves, found a state that was over 0.1 eV lower at 5 of their 154 stable charges (3%), all in oxides.", "definitions": "Q is the mass-weighted distance along the straight line from the higher charge's minimum (x = 0) to the lower's (x = 1). A charge's relaxation energy is its energy at the other's structure above its own minimum. Its phonon energy is from the cell's curvature along Q about that minimum, and its Huang–Rhys factor counts the phonons in its relaxation. A barrier on the curves is the least classical energy at which the two states meet, with the carrier at its band's edge. Tunnelling or a crossing off the line can make a real activation energy far lower, and a repulsive centre's field adds to it. Marcus's is (released − λ)²/4λ, for the mean relaxation energy λ, where the two are within twofold. A capture is inverted if it releases more than the final charge's relaxation energy. Light's energies are vertical ones, between the level and that band's edge. They're given where they lie in the gap and both charges keep the carrier on the defect, and don't show that it glows. A width is at half height, for a Gaussian. It takes one vibration along the line for all those in the cell, and so is narrower than they would give wherever soft and stiff ones both take part. A cross-section is for direct capture by many phonons alone, into one final structure, and is the coefficient over √(3kT/m), with the density-of-states mass. It leaves out capture through excited or hydrogen-like states, other vibrations, Auger capture and light, so a real one can be far larger. The carrier is taken to be in its band, though many oxides trap holes by themselves. A host's atom between the sites, with an empty site beside it, has sometimes just swung aside by about 1 Å, with its bonds whole. A small v is a vacancy.", "notes_with_values_in_HSE06_unless_they_name_another_method": ["In this host HSE06 traps a hole with no defect, about 0.18 eV from its band's edge. So a defect binds one only by as much as its level is deeper than that.", "Some of these results are doubtful; see the notes after them."], "band_gap_eV": {"HSE06": 5.29, "DD-r²SCAN": 6.01, "HISS": 6.14, "r²SCAN": 4.15}, "level_above_valence_band_eV": {"HSE06": 1.8, "DD-r²SCAN": 2.09, "HISS": 2.29, "r²SCAN": 0.99}, "distance_between_the_minima_u½Å": {"HSE06": 7.33, "DD-r²SCAN": 7.3, "HISS": 7.42, "r²SCAN": 6.97}, "longest_move_of_an_atom_Å": {"HSE06": 0.6, "DD-r²SCAN": 0.6, "HISS": 0.61, "r²SCAN": 0.57}, "part_of_each_relaxation_energy_from_ions_beyond_the_cell_eV": 0.27, "states": [{"charge": 5, "net_spin_μB": 0, "structure_in_HSE06": "One Zr lies between the sites, with 6 O at 1.97 to 2.15 Å. One As lies between the sites, with 3 O at 1.73 to 1.80 Å. A 7-fold site of Zr is empty, 1.56 Å from the Zr and 1.60 Å from the As. A 4-fold site of O is empty, 3.48 Å from the Zr and 1.38 Å from the As. The two empty sites are 2.27 Å apart. Those two atoms are 3.02 Å apart. Of the host's other atoms, these have drawn apart: Zr–O from 2.05 to 2.73 Å.", "relaxation_energy_eV": {"HSE06": 1.63, "DD-r²SCAN": 1.7, "HISS": 1.87, "r²SCAN": 1.37}, "phonon_energy_meV": {"HSE06": 26, "DD-r²SCAN": 27, "HISS": 28, "r²SCAN": 25}, "Huang_Rhys_factor": {"HSE06": 56.0, "DD-r²SCAN": 55.0, "HISS": 59.0, "r²SCAN": 47.0}}, {"charge": 4, "net_spin_μB": 1, "structure_in_HSE06": "One Zr lies between the sites, with 6 O at 2.00 to 2.28 Å and 1 As at 2.70 Å. One As lies between the sites, with 2 O at 1.73 to 1.78 Å and 2 Zr at 2.70 to 2.85 Å. A 7-fold site of Zr is empty, 1.59 Å from the Zr and 1.17 Å from the As. A 4-fold site of O is empty, 3.44 Å from the Zr and 1.53 Å from the As. The two empty sites are 2.27 Å apart. Those two atoms are 2.70 Å apart.", "relaxation_energy_eV": {"HSE06": 2.66, "DD-r²SCAN": 2.81, "HISS": 2.98, "r²SCAN": 2.44}, "phonon_energy_meV": {"HSE06": 24, "DD-r²SCAN": 24, "HISS": 25, "r²SCAN": 23}, "Huang_Rhys_factor": {"HSE06": 100.0, "DD-r²SCAN": 110.0, "HISS": 110.0, "r²SCAN": 98.0}}], "electron_capture": {"reaction": "As_O(+5) + e⁻ → As_O(+4)", "centre": "attractive", "energy_released_eV": {"HSE06": 3.49, "DD-r²SCAN": 3.92, "HISS": 3.85, "r²SCAN": 3.16}, "barrier_rests_on_an_extended_curve_in": "HSE06, DD-r²SCAN, HISS and r²SCAN", "barrier_on_the_curves_eV": {"HSE06": "0.1 to 0.2, by where the extension begins", "DD-r²SCAN": "0.2 to 0.3, by where the extension begins", "HISS": "0.1 to 0.2, by where the extension begins", "r²SCAN": 0.07}, "Marcus's_barrier_eV": {"HSE06": 0.21, "DD-r²SCAN": 0.31, "HISS": 0.21, "r²SCAN": 0.21}, "emitted_light_eV": {"HSE06": 0.83, "DD-r²SCAN": 1.12, "HISS": 0.86, "r²SCAN": 0.72}, "absorbed_light_that_frees_the_carrier_eV": {"HSE06": 5.12, "DD-r²SCAN": 5.63, "HISS": 5.71}, "doubts_on_the_cross_section": "An attractive centre often captures much faster through its hydrogen-like states. A value over 1.4e-14 cm² passes what s-wave scattering allows at 300 K, so it only shows that the capture is very fast.", "direct_multiphonon_cross_section_at_300_K_cm²": {"r²SCAN": 1.3e-13}, "in_HSE06": {"coupling_eV_per_u½Å": 0.011, "coupling_taken_at": "As_O(+4)", "Sommerfeld_factor_at_300_K": 49.0}}, "hole_capture": {"reaction": "As_O(+4) + h⁺ → As_O(+5)", "centre": "repulsive", "energy_released_eV": {"HSE06": 1.8, "DD-r²SCAN": 2.09, "HISS": 2.29, "r²SCAN": 0.99}, "barrier_on_the_curves_eV": {"HSE06": 0.02, "DD-r²SCAN": 0.09, "r²SCAN": 0.07}, "Marcus's_barrier_eV": {"HSE06": 0.01, "DD-r²SCAN": 0.0, "HISS": 0.0, "r²SCAN": 0.11}, "emitted_light_eV": {"HSE06": 0.17, "DD-r²SCAN": 0.38, "HISS": 0.42}, "absorbed_light_that_frees_the_carrier_eV": {"HSE06": 4.46, "DD-r²SCAN": 4.89, "HISS": 5.27, "r²SCAN": 3.43}, "doubts_on_the_cross_section": "The coupling was taken at a minimum beyond the stretch over which the curves follow one orbital, so it may be another orbital's. A point charge overstates the repulsion of so heavy or weakly screened a carrier.", "direct_multiphonon_cross_section_at_300_K_cm²": {"HSE06": 1.1e-22, "DD-r²SCAN": 2.3e-23, "HISS": 1.7e-23, "r²SCAN": 1.8e-23}, "its_range_among_the_hybrids_in_decades": 0.8, "in_HSE06": {"coupling_eV_per_u½Å": 0.0083, "coupling_taken_at": "As_O(+5)", "Sommerfeld_factor_at_300_K": 9.4e-09, "coefficient_at_300_K_cm³_per_s": 7e-16, "cross_section_cm²": {"150 K": "under 1e-24", "450 K": 1.5e-21}, "its_activation_energy_near_300_K_eV": 0.18}}, "agreement_between_methods": {"the_level_lies": {"in the gap's lower half": "HSE06, DD-r²SCAN, HISS and r²SCAN"}, "the_electron's_capture_is": {"inverted": "HSE06, DD-r²SCAN, HISS and r²SCAN"}, "the_hole's_capture_is": {"inverted": "HSE06, DD-r²SCAN and HISS", "not inverted": "r²SCAN"}, "range_of_λ_among_the_hybrids_as_percent_of_its_mean": 12}, "atoms_in_HSE06": {"orbital_that_takes_the_carrier": "By Löwdin's projections at x = 0.5 and one k-point, which can make like atoms differ, it has 41% on As1 (mostly p), 11% on O1 (mostly p), 8% on O3 (mostly p) and 8% on Zr1 (mostly d), and 2% on the half of the atoms that is furthest from the defect.", "bonds_and_near_distances_that_change_most_Å_from_+5_to_+4": ["O1–As1 1.794 → 2.507", "Zr7–O1 2.735 → 2.117", "Zr1–As1 3.016 → 2.704", "O3–Zr6 2.554 → 2.272", "O8–Zr1 2.146 → 2.276", "Zr5–O1 2.309 → 2.184"], "columns": "atom | place at x = 0, in Å from the defect's middle | move to x = 1, in Å | moments at x = 0 and 1, in μB | Bader charges likewise", "nearest_atoms": ["As1 | -0.02 0.02 1.15 | -0.26 -0.38 -0.39 | 0.00 0.43 | 1.74 1.21", "Zr1 | 0.87 -0.43 -1.70 | 0.11 0.13 0.07 | 0.00 0.10 | 2.64 2.57", "O1 | 1.46 0.25 0.16 | 0.48 0.24 -0.19 | 0.00 0.03 | -1.31 -1.33", "O2 | 0.84 -1.03 2.21 | -0.01 -0.17 -0.43 | 0.00 0.07 | -1.30 -1.28", "O3 | -1.10 -1.37 0.74 | -0.35 -0.33 0.09 | 0.00 0.07 | -1.32 -1.32", "O4 | 1.33 -2.23 -1.05 | 0.02 0.07 0.02 | 0.00 0.02 | -1.30 -1.30", "O5 | -0.62 0.97 -1.69 | 0.05 0.06 -0.11 | 0.00 0.01 | -1.38 -1.38", "O6 | 2.11 1.10 -2.40 | 0.04 0.11 -0.14 | 0.00 0.01 | -1.38 -1.37", "O7 | 1.67 -1.20 -3.49 | 0.00 0.05 0.02 | 0.00 0.01 | -1.36 -1.37", "O8 | -0.86 -1.61 -2.17 | 0.00 0.05 0.07 | 0.00 0.01 | -1.36 -1.37", "O9 | -1.37 3.26 0.70 | 0.04 -0.06 -0.01 | 0.00 0.00 | -1.41 -1.41", "O10 | -3.12 0.56 0.14 | 0.06 -0.03 0.01 | 0.00 0.01 | -1.35 -1.35", "Zr2 | -0.26 2.59 2.46 | 0.01 -0.04 -0.01 | 0.00 0.03 | 2.68 2.70", "Zr3 | -2.23 2.10 -0.84 | 0.02 -0.01 -0.02 | 0.00 0.01 | 2.75 2.74", "Zr4 | -2.79 -0.19 2.03 | 0.00 0.00 0.05 | 0.00 0.07 | 2.69 2.67", "Zr5 | 2.79 -0.17 2.00 | -0.05 0.05 -0.09 | 0.00 0.01 | 2.73 2.75", "Zr6 | -2.07 -3.14 -0.82 | -0.02 -0.04 0.05 | 0.00 0.01 | 2.76 2.76", "Zr7 | 3.13 2.19 -0.80 | -0.03 -0.07 0.06 | 0.00 0.00 | 2.74 2.75"]}, "curves_in_HSE06": {"columns": "x | Q in u½Å | the cell's energy in eV above its own minimum, of As_O(+5) | of As_O(+4). Brackets mark a point that the curve leaves out, as one charge's electrons are changing their state there or before it, and a dash one that wasn't obtained.", "points": ["-0.65 | -4.75 | 2.593 | –", "-0.49 | -3.58 | 1.411 | –", "-0.34 | -2.47 | 0.623 | –", "-0.21 | -1.50 | 0.214 | (2.942)", "0.00 | 0.00 | 0.000 | (2.392)", "0.17 | 1.22 | 0.101 | 1.767", "0.33 | 2.44 | 0.335 | 1.168", "0.50 | 3.66 | 0.613 | 0.681", "0.67 | 4.89 | 0.878 | 0.321", "0.83 | 6.11 | 1.117 | 0.087", "1.00 | 7.33 | 1.359 | 0.000", "1.22 | 8.91 | 1.794 | 0.189", "1.38 | 10.09 | 2.322 | 0.639", "1.53 | 11.24 | 3.137 | 1.441", "1.69 | 12.35 | 4.312 | 2.648"]}, "host_crystal": {"primitive_cell_Å": ["5.1534 0.0000 -0.0098", "0.0000 5.2249 0.0000", "-0.8617 0.0000 5.2606"], "supercell_matrix": [[-1, -2, -1], [1, -2, 1], [-2, 1, 1]], "nearest_image_Å": 12.5, "means_over_directions_in_r²SCAN": {"optical_permittivity": 4.86, "static_permittivity": 20.1, "mean_longitudinal_optical_phonon_meV": 87}, "masses_of_one_band_and_valley_in_HSE06": {"electron": {"density_of_states": 3.1, "harmonic_mean": 1.4}, "hole": {"density_of_states": 3.3, "harmonic_mean": 2.6}}}, "notes_on_the_results": {"notes_with_values_in_HSE06_unless_they_name_another_method": ["This As_O(+5) lies 0.26 eV above the lowest that was found at that charge, which lies on site 2 of O's 2 kinds (3 Zr at a mean 2.09 Å in the crystal). The level between the two charges' lowest states, which needs a change of site, is at 2.06 eV from the valence band's edge.", "In As_O(+5), As has left its site.", "In As_O(+4), As has left its site.", "As_O(+4) is never the lowest charge (a negative U), by at least 0.20 eV: +5 and +3 are equal at 1.86 eV from the valence band's edge, though their lowest states and its own aren't all on one kind of site.", "In HSE06, DD-r²SCAN, HISS and r²SCAN the charge correction of As_O(+5) is large or fits poorly, so the level is less sure.", "In HSE06, DD-r²SCAN and HISS the range of the electron's barrier includes an extension from a point at which two orbitals seem to mix, which tends to be too high.", "In HSE06, DD-r²SCAN, HISS and r²SCAN the carrier changes its orbital on the defect between the minima. The curves keep to one orbital, so barriers beyond that change are less sure.", "In HSE06 and HISS an atom moves by over 0.6 Å, so one straight vibration describes the change only roughly."]}, "run_times": ["HSE06 relaxation and search for lower electronic states in our DFT code, 4 runs (144 atoms): 24 to 34 s each on one H100.", "HSE06 in our DFT code: both charges' relaxations, the points of both curves, and the searches for lower electronic states (144 atoms): 211 s on one H100.", "HSE06 relaxation of the perfect supercell, and band edges in the primitive cell, in our DFT code (144 atoms): 16 s on one H200.", "HSE06 electron–phonon couplings with the band edges in our DFT code (144 atoms): 125 s on one H100.", "DD-r²SCAN in our DFT code: both charges' relaxations, the points of both curves, and the searches for lower electronic states (144 atoms): 215 s on one H100.", "DD-r²SCAN relaxation of the perfect supercell, and band edges in the primitive cell, in our DFT code (144 atoms): 24 s on one H200.", "HISS in our DFT code: both charges' relaxations, the points of both curves, and the searches for lower electronic states (144 atoms): 229 s on one H100.", "HISS relaxation of the perfect supercell, and band edges in the primitive cell, in our DFT code (144 atoms): 33 s on one H200.", "r²SCAN in our DFT code: both charges' relaxations, the points of both curves, and the searches for lower electronic states (144 atoms): 759 s on 32 vCPUs (AMD EPYC 9755).", "r²SCAN relaxation of the perfect supercell, and band edges in the primitive cell, in our DFT code (144 atoms): 12 s on 32 vCPUs (AMD EPYC)."]}